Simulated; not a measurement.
{"formula": "Gd2OSe2", "space_group": "Pnma", "property": "magnetic ground state among collinear orders", "method": {"name": "r²SCAN", "program": "dft", "known_error": "On compounds whose moments are Gd's in our tests, it told rightly whether a magnet has a net moment or is an antiferromagnet in 74 of 88, and gave a net moment to 14 of the 68 antiferromagnets. Its competing phases and elements may have used one too. Put on one zero, their energies agreed within 0.13 meV per atom in nine of ten, but about one magnetic run in fifty ended in another state."}, "notes": ["The moments are spins alone, and a site's is that within a sphere whose radius is about 0.4 of its atom's shortest bond.", "A label such as Gd1 counts that element's sites, in the structure's order.", "The gap in r²SCAN is typically 20 to 30% too narrow, by our tests."], "caution": "Some of these results are doubtful; see the notes after them.", "values": {"magnetic_order": "antiferromagnetic", "kind_of_order_is_decided_in_this_method": true, "net_moment_μB_per_formula_unit": 0.0, "site_moments_μB": {"Gd1": [6.87, -6.87], "Gd2": [6.85, -6.85]}, "list_of_orders": [{"order": "the ground state's order (spins opposed in none of the Gd1–Gd1 pairs at 3.65 Å, all of the Gd1–Gd2 pairs at 3.68 Å, none of the Gd1–Gd1 pairs at 3.96 Å, all of the Gd2–Gd2 pairs at 4.98 Å and all of the Gd1–Gd2 pairs at 5.95 Å)", "energy_meV_per_magnetic_atom": -5.0}, {"order": "spins opposed in none of the Gd1–Gd1 pairs at 3.65 Å, all of the Gd1–Gd2 pairs at 3.68 Å, none of the Gd1–Gd1 pairs at 3.96 Å, none of the Gd2–Gd2 pairs at 4.98 Å and all of the Gd1–Gd2 pairs at 5.95 Å", "energy_meV_per_magnetic_atom": -4.8}, {"order": "spins opposed in half of the Gd1–Gd1 pairs at 3.65 Å, all of the Gd1–Gd2 pairs at 3.68 Å, none of the Gd1–Gd1 pairs at 3.96 Å, half of the Gd2–Gd2 pairs at 4.98 Å and all of the Gd1–Gd2 pairs at 5.95 Å", "energy_meV_per_magnetic_atom": -4.4}, {"order": "parallel spins", "energy_meV_per_magnetic_atom": 0}]}, "structure": {"cell": {"a": 16.209, "b": 3.962, "c": 7.074}, "sites": [["Gd", "4c", 0.0387, 0.25, 0.198], ["Gd", "4c", 0.1609, 0.25, 0.7593], ["O", "4c", 0.0304, 0.25, 0.8726], ["Se", "4c", 0.3196, 0.25, 0.5513], ["Se", "4c", 0.4012, 0.25, 0.0116]], "relaxed_in": "r²SCAN", "starting_structure": "a measured one from the Crystallography Open Database"}, "ground_state": {"method": "r²SCAN", "program": "dft", "energy_above_hull_meV_per_atom": 0}, "notes_on_the_results": {"notes": ["By their coarse meshes of k-points, the list's energies can be several meV off.", "An estimate puts this formula's other structure higher. It rests on a stored DFT result in the DFT code's r²SCAN+rVV10, shifted by a fit to the scale of the DFT code's r²SCAN. Only the shift depends on a structure that a learned potential relaxed.", "Spins are parallel out to 3.65 Å, and opposed in all of the Gd1–Gd2 pairs at 3.68 Å and in all at 3.80 Å. The pairs that Se bridges at over 140° are Gd–Se–Gd at 5.95 Å (173°), all opposed.", "This is the lowest state found from 49 collinear starts. The list's distances and energies, per Gd, are from rougher runs with fewer k-points, on the structure relaxed from parallel spins. With the full k-points, and relaxed only where that promised a gain, this state lies 4.9 meV per Gd below parallel spins. Relaxing this order promised next to no gain, so its structure is the one to which the parallel start relaxed. The list leaves out further states, from −4.2 up."]}}